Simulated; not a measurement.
{"material": "amorphous SiO₂/largely crystalline HfO₂ with an oxide layer of 75% Ta and 25% Ce", "family": "dipole layers between amorphous silica and largely crystalline hafnia", "design": {"dopant": "Ce", "codopant": "Ta", "share": 75}, "added_cations_1e14_per_cm2": {"Ce": 1.81, "Ta": 5.44}, "method": "Learned potentials made this structure. NEP89 quenched the two films, and PET-MAD relaxed them, and then, with every mass set to 25 u, melted the middle of the stack at 5000 K, held it at 3200 K for 4.5 ps, cooled it to 1400 K in 9 ps and then to 100 K, and relaxed it. r²SCAN at 500 eV (PAW, Γ point, dipole correction) then relaxed it for up to 12 steps, towards 0.12 eV/Å. Atoms tagged 0 stayed where the potentials put them, and those tagged 2 moved as one body. The undoped stacks' and crystalline oxides' values were calculated beforehand in the DFT code, with the same PAW files. A threshold shift is the vacuum step of a blank, which is the same stack with a layer of HfO₂, less this stack's.", "check_against_measurements": "This method missed its check: for six elements, differences between mean shifts were 0.32 V off, where 0.25 was allowed and predicting no change gives 0.44. That supports a large change's direction, and not its size. The other quantities are unchecked. No measured shift was compared for Ce.", "limits": "There is no silicon channel, gate metal or fixed charge, and the layer was put at the interface by hand. The potentials have no explicit long-range electrostatics. PET-MAD's energies favour large dipoles more than r²SCAN's do, so it probably exaggerates differences between layers. The slab's free faces can set its gap. The melt's height is fixed by an assumed volume for each oxide, which the added thickness mostly repeats.", "note": "This is one small glass. Its step scatters from glass to glass by 0.6 to 1.2 V, depending on the layer, so only the mean of many is a prediction. A state's shares are as the DFT code divides it among the atoms, and another division would give other shares.", "zero_of_the_shifts": "The blank only adds HfO₂ to HfO₂, which should shift nothing, yet its vacuum step lies 0.26 ± 0.05 V from that of the stack with no layer, for an unknown cause. So the zero of these shifts is unsure by about that much, and those from the blank were mostly more negative than the measured ones.", "threshold_shift_of_all_cells_V": {"mean": -0.377, "standard_error": 0.063, "cells": 125, "mean_from_the_stack_with_no_layer": -0.113}, "r2SCAN": {"vacuum_step_hafnia_less_silica_eV": -1.15, "slab_gap_eV": 1.126, "highest_filled_state_shares": {"Si": 0.0, "O": 0.95, "Hf": 0.05, "Ce": 0.0, "Ta": 0.0}, "lowest_empty_state_shares": {"Si": 0.0, "O": 0.04, "Hf": 0.0, "Ce": 0.96, "Ta": 0.0}, "threshold_shift_V": -0.783, "largest_force_left_eV_per_angstrom": 0.114, "dopants": {"Ce": {"effective_coordination_number": 4.83, "oxygen_bond_angstrom": 2.235, "share_of_its_oxygens_on_Si": 0.3, "share_of_its_oxygens_on_Hf": 0.4}, "Ta": {"effective_coordination_number": 4.6, "oxygen_bond_angstrom": 1.909, "share_of_its_oxygens_on_Si": 0.27, "share_of_its_oxygens_on_Hf": 0.54}}, "Si_O_Si_bridges": 43, "oxygens_on_one_Si": 10, "O_O_bonds": 0}, "structure_from_the_learned_potentials": {"cell_angstrom": [10.5, 10.5, 30.0], "elements": "Si O O O O Si Si O O O Si O Si O O Si Si O Si Si O O O O O O O Si O O Si O O O O O O O Si O Si Si O O Si O Si O O O O Si O O O O Si O O O Si O O Si O O Si O O Si Si Si O Hf Hf O O O O O O O O Hf O Hf O O O O O Hf O Hf O Hf O O O O O Hf Hf O O Hf Hf O O O O O Hf Hf O O O O Hf Hf O O O O Hf Hf O O O O Hf Hf O O Hf Hf O Hf Hf O O O Hf O O Ce O O O O Ce O O O O O Ta O O O Ta O O Ta O Ta O Ta O O Ta", "tags": "000001011011011100101010101100101100001101100101011011011110000110100100221222121111112221212121122121112212111222111122122112111222222112212211111111111111111111111111111", "positions_angstrom": [[2.89, 8.423, 5.93], [7.888, 6.806, 6.278], [8.286, 2.009, 7.256], [9.665, 8.575, 5.782], [4.387, 8.602, 5.355], [9.48, 3.19, 11.353], [6.776, 9.222, 8.812], [4.132, 3.38, 10.119], [9.566, 7.283, 13.661], [8.072, 8.752, 7.948], [9.988, 0.589, 12.767], [6.289, 7.879, 9.61], [1.938, 3.24, 6.997], [6.95, 10.378, 9.97], [8.281, 7.639, 11.379], [7.834, 4.568, 9.286], [1.843, 8.073, 8.471], [3.144, 2.26, 6.517], [6.911, 7.025, 10.803], [1.388, 6.0, 6.472], [4.735, 0.968, 10.805], [4.971, 0.527, 5.765], [9.566, 9.62, 12.329], [1.742, 9.541, 5.573], [8.974, 4.334, 12.358], [8.966, 5.626, 8.466], [7.112, 5.503, 10.352], [8.703, 8.335, 12.782], [0.643, 9.047, 7.93], [0.4, 2.81, 6.693], [1.145, 2.278, 9.457], [2.182, 4.626, 6.234], [4.952, 7.966, 14.225], [7.454, 8.757, 13.683], [7.006, 9.18, 5.52], [5.868, 2.868, 6.209], [1.496, 6.551, 8.003], [10.315, 5.756, 6.174], [2.476, 7.02, 11.406], [2.36, 9.695, 16.737], [8.16, 8.385, 6.353], [6.077, 0.27, 11.358], [6.607, 1.066, 12.661], [10.125, 0.452, 6.302], [8.85, 5.644, 6.843], [5.503, 4.232, 12.203], [0.329, 9.528, 6.392], [2.039, 7.855, 10.063], [4.987, 1.571, 8.268], [0.561, 3.028, 10.8], [1.271, 6.883, 12.475], [9.874, 1.693, 7.274], [2.482, 1.34, 9.631], [7.27, 6.438, 15.182], [2.157, 7.042, 5.495], [3.478, 8.032, 12.128], [4.977, 8.086, 12.621], [3.229, 5.58, 11.217], [9.958, 0.774, 14.408], [5.635, 9.435, 7.685], [4.702, 1.822, 6.676], [6.578, 3.609, 8.571], [3.113, 8.473, 7.547], [0.667, 7.299, 13.929], [9.16, 1.733, 12.005], [1.97, 3.516, 8.582], [4.043, 4.178, 11.524], [10.328, 1.296, 8.759], [8.047, 4.34, 6.379], [4.08, 1.833, 9.636], [7.188, 3.207, 7.101], [5.518, 9.542, 6.071], [3.584, 2.1, 22.818], [0.083, 0.629, 24.211], [2.133, 7.502, 19.486], [7.079, 2.099, 22.822], [5.328, 4.587, 24.588], [5.334, 7.028, 24.638], [7.428, 9.708, 15.958], [5.335, 9.836, 24.584], [1.485, 6.546, 17.779], [6.928, 6.317, 19.851], [5.251, 5.616, 17.639], [4.307, 9.954, 17.318], [1.593, 5.82, 20.531], [0.2, 4.329, 20.426], [0.08, 4.627, 22.63], [0.078, 7.351, 22.825], [0.088, 9.878, 22.626], [0.939, 0.913, 19.637], [1.836, 9.834, 24.582], [5.43, 7.339, 18.877], [3.581, 4.628, 22.632], [3.442, 4.576, 20.528], [0.081, 2.102, 22.824], [7.315, 4.413, 20.394], [3.701, 8.561, 18.697], [3.581, 7.348, 22.828], [8.829, 4.587, 24.586], [0.081, 8.275, 19.193], [7.086, 7.347, 22.819], [1.866, 2.099, 18.418], [8.776, 7.373, 19.524], [9.258, 5.466, 19.621], [1.835, 1.775, 24.634], [3.584, 0.629, 24.209], [5.346, 2.156, 19.059], [8.827, 7.031, 24.645], [0.913, 3.909, 18.497], [9.894, 4.423, 16.402], [8.753, 8.667, 21.037], [3.587, 9.873, 22.627], [7.082, 5.881, 24.215], [8.83, 3.217, 23.113], [5.664, 1.11, 20.715], [5.705, 8.571, 20.6], [7.672, 8.412, 18.291], [1.732, 8.773, 20.992], [7.08, 0.631, 24.213], [8.831, 8.467, 23.11], [5.465, 8.196, 16.93], [1.829, 4.583, 24.586], [8.835, 9.84, 24.578], [5.322, 3.755, 20.884], [9.62, 2.634, 15.609], [1.831, 8.464, 23.11], [3.926, 6.382, 19.859], [1.894, 3.254, 20.962], [6.23, 0.19, 18.348], [5.329, 1.78, 24.64], [5.33, 3.219, 23.113], [5.334, 8.465, 23.111], [1.825, 7.026, 24.64], [7.082, 9.877, 22.63], [0.077, 5.879, 24.216], [6.852, 10.128, 20.483], [3.656, 3.453, 18.831], [1.832, 3.217, 23.11], [3.578, 5.879, 24.218], [8.948, 3.351, 21.025], [8.829, 1.78, 24.64], [7.082, 4.625, 22.631], [0.077, 9.874, 20.482], [3.619, 1.04, 18.31], [0.765, 1.663, 16.724], [7.083, 4.789, 13.498], [6.985, 3.242, 18.913], [3.151, 3.269, 12.586], [5.41, 2.572, 16.835], [1.075, 6.222, 15.07], [6.513, 1.215, 14.904], [2.351, 1.011, 14.739], [8.711, 0.148, 19.479], [10.004, 9.818, 16.902], [1.051, 0.862, 12.333], [5.284, 4.533, 14.904], [0.977, 10.286, 15.741], [8.707, 3.401, 9.945], [7.882, 3.031, 14.624], [8.32, 1.514, 16.754], [8.276, 10.309, 17.59], [0.598, 3.205, 14.184], [5.608, 9.349, 11.927], [6.512, 8.075, 15.302], [5.906, 6.844, 12.085], [4.634, 4.245, 16.578], [4.961, 0.069, 15.484], [1.878, 2.171, 13.407], [0.991, 8.813, 14.488], [2.696, 4.159, 16.324], [1.112, 5.156, 16.668]]}, "structure_after_r2SCAN": {"cell_angstrom": [10.5, 10.5, 30.0], "elements": "Si O O O O Si Si O O O Si O Si O O Si Si O Si Si O O O O O O O Si O O Si O O O O O O O Si O Si Si O O Si O Si O O O O Si O O O O Si O O O Si O O Si O O Si O O Si Si Si O Hf Hf O O O O O O O O Hf O Hf O O O O O Hf O Hf O Hf O O O O O Hf Hf O O Hf Hf O O O O O Hf Hf O O O O Hf Hf O O O O Hf Hf O O O O Hf Hf O O Hf Hf O Hf Hf O O O Hf O O Ce O O O O Ce O O O O O Ta O O O Ta O O Ta O Ta O Ta O O Ta", "tags": "000001011011011100101010101100101100001101100101011011011110000110100100221222121111112221212121122121112212111222111122122112111222222112212211111111111111111111111111111", "positions_angstrom": [[2.89, 8.423, 5.93], [7.888, 6.806, 6.278], [8.286, 2.009, 7.256], [9.665, 8.575, 5.782], [4.387, 8.602, 5.355], [9.568, 3.06, 11.298], [6.776, 9.222, 8.812], [4.182, 3.396, 10.014], [9.72, 7.271, 13.679], [8.072, 8.752, 7.948], [10.255, 0.456, 12.648], [6.356, 7.859, 9.606], [1.938, 3.24, 6.997], [6.932, 10.361, 9.984], [8.418, 7.504, 11.331], [7.864, 4.53, 9.284], [1.843, 8.073, 8.471], [3.144, 2.26, 6.517], [6.99, 6.987, 10.783], [1.388, 6.0, 6.472], [4.757, 1.034, 10.835], [4.971, 0.527, 5.765], [9.81, 9.49, 12.206], [1.742, 9.541, 5.573], [9.104, 4.179, 12.347], [8.966, 5.626, 8.466], [7.16, 5.451, 10.366], [8.884, 8.255, 12.69], [0.643, 9.047, 7.93], [0.4, 2.81, 6.693], [1.183, 2.247, 9.418], [2.182, 4.626, 6.234], [5.023, 7.852, 14.177], [7.584, 8.764, 13.477], [7.006, 9.18, 5.52], [5.868, 2.868, 6.209], [1.496, 6.551, 8.003], [10.315, 5.756, 6.174], [2.516, 6.967, 11.331], [2.901, 9.489, 16.584], [8.16, 8.385, 6.353], [6.082, 0.283, 11.37], [6.713, 1.101, 12.614], [10.125, 0.452, 6.302], [8.85, 5.644, 6.843], [5.541, 4.28, 12.135], [0.329, 9.528, 6.392], [2.08, 7.876, 10.047], [4.987, 1.571, 8.268], [0.628, 2.994, 10.757], [1.28, 6.692, 12.327], [9.874, 1.693, 7.274], [2.521, 1.316, 9.572], [7.307, 6.24, 14.785], [2.157, 7.042, 5.495], [3.466, 7.951, 12.148], [4.981, 8.064, 12.587], [3.314, 5.573, 11.079], [10.37, 0.578, 14.289], [5.635, 9.435, 7.685], [4.702, 1.822, 6.676], [6.578, 3.609, 8.571], [3.113, 8.473, 7.547], [0.83, 7.102, 13.832], [9.331, 1.582, 11.951], [1.97, 3.516, 8.582], [4.109, 4.187, 11.415], [10.328, 1.296, 8.759], [8.047, 4.34, 6.379], [4.102, 1.833, 9.62], [7.188, 3.207, 7.101], [5.518, 9.542, 6.071], [4.234, 1.543, 22.592], [0.733, 0.073, 23.985], [2.701, 6.978, 19.268], [7.729, 1.543, 22.597], [5.978, 4.03, 24.362], [5.984, 6.472, 24.413], [7.933, 9.31, 15.834], [5.985, 9.28, 24.358], [2.046, 6.05, 17.545], [7.519, 5.784, 19.526], [5.791, 5.173, 17.292], [4.822, 9.585, 17.299], [2.233, 5.304, 20.356], [0.814, 3.824, 20.228], [0.73, 4.071, 22.405], [0.728, 6.794, 22.6], [0.739, 9.322, 22.401], [1.424, 0.423, 19.456], [2.486, 9.277, 24.356], [6.018, 6.876, 18.675], [4.231, 4.072, 22.406], [4.051, 4.104, 20.319], [0.731, 1.546, 22.599], [7.968, 3.923, 20.184], [4.217, 8.107, 18.528], [4.232, 6.792, 22.602], [9.479, 4.03, 24.36], [0.666, 7.774, 18.936], [7.736, 6.79, 22.594], [2.385, 1.638, 18.326], [9.363, 6.882, 19.264], [9.857, 4.994, 19.538], [2.486, 1.219, 24.408], [4.234, 0.073, 23.983], [5.949, 1.673, 18.998], [9.478, 6.475, 24.42], [1.489, 3.449, 18.313], [10.29, 4.096, 16.45], [9.38, 8.097, 20.809], [4.238, 9.317, 22.402], [7.732, 5.324, 23.989], [9.48, 2.66, 22.887], [6.312, 0.6, 20.624], [6.284, 8.027, 20.42], [8.176, 8.007, 18.175], [2.323, 8.242, 20.761], [7.731, 0.075, 23.988], [9.481, 7.91, 22.885], [5.961, 7.828, 16.825], [2.479, 4.027, 24.361], [9.486, 9.283, 24.353], [5.926, 3.226, 20.654], [9.997, 2.316, 15.626], [2.481, 7.908, 22.884], [4.528, 5.876, 19.592], [2.549, 2.703, 20.662], [6.742, -0.263, 18.24], [5.979, 1.224, 24.415], [5.981, 2.663, 22.887], [5.985, 7.908, 22.886], [2.475, 6.469, 24.414], [7.732, 9.32, 22.404], [0.727, 5.323, 23.99], [7.446, 9.594, 20.291], [4.297, 3.12, 18.507], [2.482, 2.661, 22.885], [4.229, 5.322, 23.992], [9.584, 2.814, 20.798], [9.48, 1.223, 24.414], [7.733, 4.068, 22.406], [0.659, 9.335, 20.276], [4.154, 0.614, 18.408], [1.24, 1.305, 16.614], [7.215, 4.471, 13.425], [7.587, 2.756, 18.721], [3.248, 3.24, 12.457], [5.871, 1.972, 16.797], [1.266, 5.941, 14.888], [6.878, 1.054, 14.891], [2.774, 0.759, 14.5], [9.273, -0.344, 19.328], [10.527, 9.458, 16.715], [1.278, 0.798, 12.147], [5.747, 3.539, 14.803], [1.501, 10.031, 15.582], [8.726, 3.342, 9.94], [8.33, 2.715, 14.58], [8.754, 1.128, 16.693], [8.814, 9.866, 17.418], [0.992, 3.03, 14.278], [5.503, 9.428, 11.988], [6.701, 7.956, 15.074], [5.944, 6.884, 12.01], [5.05, 3.688, 16.559], [5.529, -0.429, 15.414], [2.149, 2.006, 13.305], [1.389, 8.545, 14.362], [3.184, 3.808, 16.039], [1.552, 4.764, 16.376]]}, "run_times": ["melt and quench of 2 cells with the learned potential PET-MAD, 64 runs (171 atoms): 2,213 to 5,624 s each on 4 vCPUs (AMD EPYC, Intel Xeon).", "r²SCAN relaxation, 128 runs (171 atoms): 453 to 12,162 s each on 16 vCPUs (AMD EPYC, Intel Xeon).", "HSE06 single point, 4 runs (171 atoms): 829 to 1,451 s each on 16 vCPUs (Intel Xeon)."]}